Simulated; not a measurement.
{"series": "The ions of HfCl₃₋ₙ(NEt2)ₙ, in the gas", "what_changes": "the number of Cl ligands that NEt2 replaces, n", "about": "These values are gathered from the members' own records, and the series may have further members that aren't given here. A pair of members is compared in the methods that have both. The methods disagree on it if two put it in opposite orders, each by more than any stated margin, and it's otherwise too close to tell if one is within that margin. Signs are counted likewise. A percentage is null where the mean size is within the margin. Agreement between methods doesn't show that they're right.", "quantities": [{"quantity": "the vertical ionisation energy, in eV", "methods_and_checks": ["Single points in PySCF, in a triple-zeta basis with diffuse functions (quadruple zeta for CCSD(T)), on ωB97X-D3(BJ) structures, with a shared spin–orbit shift and, unless the value is vertical, zero-point energy. A member may never have been made. The check that follows covers only the members that are marked as within it. On 24 measured vertical ionisation energies of transition metals' compounds (d⁰ and d¹⁰ halides and oxides, metallocenes and two carbonyls), ωB97M-V is off by a mean of 0.22 eV (2.3%), which passes the limit of 5% that was set beforehand, as do its trends."], "members": [{"member": "HfCl3", "ωB97M-V": 8.03, "PBE0-D3(BJ)": 8.06, "r²SCAN-D4": 8.1, "B2GP-PLYP-D3(BJ)": 8.01, "CCSD(T)": 8.01}, {"member": "HfCl2(NEt2)", "ωB97M-V": 6.9, "PBE0-D3(BJ)": 6.9, "r²SCAN-D4": 6.95, "B2GP-PLYP-D3(BJ)": 6.83}, {"member": "Hf(NEt2)3", "ωB97M-V": 5.16, "PBE0-D3(BJ)": 5.17, "r²SCAN-D4": 5.19, "B2GP-PLYP-D3(BJ)": 5.08}], "agreement": {"margin": 0.05, "all methods": {"on_each_member's_sign": {"agree": 3, "disagree": 0}, "on_each_pair's_order": {"agree": 3, "disagree": 0}}, "PBE0-D3(BJ) against ωB97M-V": {"on_each_member's_sign": {"agree": 3, "disagree": 0}, "on_each_pair's_order": {"agree": 3, "disagree": 0}, "mean_difference": 0.0133, "mean_absolute_difference_as_percent_of_the_mean_size": 0.2, "mean_absolute_difference_in_changes_between_members_as_percent_of_their_mean_size": 1.0}, "r²SCAN-D4 against ωB97M-V": {"on_each_member's_sign": {"agree": 3, "disagree": 0}, "on_each_pair's_order": {"agree": 3, "disagree": 0}, "mean_difference": 0.05, "mean_absolute_difference_as_percent_of_the_mean_size": 0.7, "mean_absolute_difference_in_changes_between_members_as_percent_of_their_mean_size": 1.4}, "B2GP-PLYP-D3(BJ) against ωB97M-V": {"on_each_member's_sign": {"agree": 3, "disagree": 0}, "on_each_pair's_order": {"agree": 3, "disagree": 0}, "mean_difference": -0.0567, "mean_absolute_difference_as_percent_of_the_mean_size": 0.8, "mean_absolute_difference_in_changes_between_members_as_percent_of_their_mean_size": 2.1}}}, {"quantity": "the adiabatic ionisation energy, in eV", "methods_and_checks": ["Single points in PySCF, in a triple-zeta basis with diffuse functions (quadruple zeta for CCSD(T)), on ωB97X-D3(BJ) structures, with a shared spin–orbit shift and, unless the value is vertical, zero-point energy. A member may never have been made. Each ion has the lowest form that any start reached. Other isomers weren't searched for, and may lie lower. The check that follows covers only the members that are marked as within it. On 23 measured adiabatic ionisation energies of transition metals' compounds (small oxides, carbonyls, Cp compounds and three monofluorides), ωB97M-V is off by a mean of 0.22 eV (2.9%), which passes the limit of 5% that was set beforehand, as do its trends."], "members": [{"member": "HfCl3", "ωB97M-V": 7.78, "PBE0-D3(BJ)": 7.75, "r²SCAN-D4": 7.78, "B2GP-PLYP-D3(BJ)": 7.75, "CCSD(T)": 7.8}, {"member": "HfCl2(NEt2)", "note": "HfCl2(NEt2)⁺ has 1 new Hf–C contact at a bonding distance (2.44 Å) and 1 new Hf–H contact at a bonding distance (2.36 Å). So this value isn't comparable with an intact ion's.", "ωB97M-V": 6.29, "PBE0-D3(BJ)": 6.28, "r²SCAN-D4": 6.31, "B2GP-PLYP-D3(BJ)": 6.26}, {"member": "Hf(NEt2)3", "note": "Hf(NEt2)3⁺ has 3 new Hf–C contacts at a bonding distance (2.68, 2.69, 2.73 Å). So this value isn't comparable with an intact ion's.", "ωB97M-V": 4.57, "PBE0-D3(BJ)": 4.6, "r²SCAN-D4": 4.62, "B2GP-PLYP-D3(BJ)": 4.54}], "agreement": {"margin": 0.05, "all methods": {"on_each_member's_sign": {"agree": 3, "disagree": 0}, "on_each_pair's_order": {"agree": 3, "disagree": 0}}, "PBE0-D3(BJ) against ωB97M-V": {"on_each_member's_sign": {"agree": 3, "disagree": 0}, "on_each_pair's_order": {"agree": 3, "disagree": 0}, "mean_difference": -0.00333, "mean_absolute_difference_as_percent_of_the_mean_size": 0.4, "mean_absolute_difference_in_changes_between_members_as_percent_of_their_mean_size": 1.9}, "r²SCAN-D4 against ωB97M-V": {"on_each_member's_sign": {"agree": 3, "disagree": 0}, "on_each_pair's_order": {"agree": 3, "disagree": 0}, "mean_difference": 0.0233, "mean_absolute_difference_as_percent_of_the_mean_size": 0.4, "mean_absolute_difference_in_changes_between_members_as_percent_of_their_mean_size": 1.6}, "B2GP-PLYP-D3(BJ) against ωB97M-V": {"on_each_member's_sign": {"agree": 3, "disagree": 0}, "on_each_pair's_order": {"agree": 3, "disagree": 0}, "mean_difference": -0.03, "mean_absolute_difference_as_percent_of_the_mean_size": 0.5, "mean_absolute_difference_in_changes_between_members_as_percent_of_their_mean_size": 0.0}}}, {"quantity": "the adiabatic electron affinity, in eV", "methods_and_checks": ["Single points in PySCF, in a triple-zeta basis with diffuse functions (quadruple zeta for CCSD(T)), on ωB97X-D3(BJ) structures, with a shared spin–orbit shift and, unless the value is vertical, zero-point energy. A member may never have been made. Each ion has the lowest form that any start reached. Other isomers weren't searched for, and may lie lower. The check that follows covers only the members that are marked as within it. On 36 measured adiabatic electron affinities of transition metals' compounds (mostly oxides and carbonyls, with only two halides), ωB97M-V is off by a mean of 0.20 eV (9.8%), which passes the limit of 12% that was set beforehand, as do its trends."], "members": [{"member": "HfCl3", "ωB97M-V": 1.34, "PBE0-D3(BJ)": 1.2, "r²SCAN-D4": 1.1, "B2GP-PLYP-D3(BJ)": 1.33, "CCSD(T)": 1.45}, {"member": "HfCl2(NEt2)", "ωB97M-V": 0.84, "PBE0-D3(BJ)": 0.7, "r²SCAN-D4": 0.62, "B2GP-PLYP-D3(BJ)": 0.84}, {"member": "Hf(NEt2)3", "note": "Hf(NEt2)3⁻ holds its electron so weakly that more diffuse functions might bind it markedly more.", "ωB97M-V": 0.06, "PBE0-D3(BJ)": 0.01, "r²SCAN-D4": -0.01, "B2GP-PLYP-D3(BJ)": 0.07}], "agreement": {"margin": 0.05, "all methods": {"on_each_member's_sign": {"agree": 2, "disagree": 0, "too_close_to_tell": 1}, "on_each_pair's_order": {"agree": 3, "disagree": 0}}, "PBE0-D3(BJ) against ωB97M-V": {"on_each_member's_sign": {"agree": 2, "disagree": 0, "too_close_to_tell": 1}, "on_each_pair's_order": {"agree": 3, "disagree": 0}, "mean_difference": -0.11, "mean_absolute_difference_as_percent_of_the_mean_size": 14.7, "mean_absolute_difference_in_changes_between_members_as_percent_of_their_mean_size": 7.0}, "r²SCAN-D4 against ωB97M-V": {"on_each_member's_sign": {"agree": 2, "disagree": 0, "too_close_to_tell": 1}, "on_each_pair's_order": {"agree": 3, "disagree": 0}, "mean_difference": -0.177, "mean_absolute_difference_as_percent_of_the_mean_size": 23.7, "mean_absolute_difference_in_changes_between_members_as_percent_of_their_mean_size": 13.3}, "B2GP-PLYP-D3(BJ) against ωB97M-V": {"on_each_member's_sign": {"agree": 3, "disagree": 0}, "on_each_pair's_order": {"agree": 3, "disagree": 0}, "mean_difference": 0.0, "mean_absolute_difference_as_percent_of_the_mean_size": 0.9, "mean_absolute_difference_in_changes_between_members_as_percent_of_their_mean_size": 1.6}}}, {"quantity": "the peak of the total cross section for ionisation by electrons, in Å²", "methods_and_checks": ["The binary-encounter-Bethe (BEB) model, on PySCF's Hartree–Fock orbitals with its threshold moved to DFT's ionisation energy, or on G₀W₀'s levels from ωB97X-D3(BJ). Both have core potentials beyond Ne. On 1 measured peak cross section of a transition metal's compound, BEB on Hartree–Fock's levels is off by 0.30 Å² (2.0%), but that is too few to judge."], "members": [{"member": "HfCl3", "BEB on Hartree–Fock's levels": 13.0, "BEB on G₀W₀'s levels": 14.5}, {"member": "HfCl2(NEt2)", "BEB on Hartree–Fock's levels": 22.7, "BEB on G₀W₀'s levels": 25.7}, {"member": "Hf(NEt2)3", "BEB on Hartree–Fock's levels": 43.3, "BEB on G₀W₀'s levels": 50.2}], "agreement": {"BEB on G₀W₀'s levels against BEB on Hartree–Fock's levels": {"on_each_member's_sign": {"agree": 3, "disagree": 0}, "on_each_pair's_order": {"agree": 3, "disagree": 0}, "mean_difference": 3.8, "mean_absolute_difference_as_percent_of_the_mean_size": 14.4, "mean_absolute_difference_in_changes_between_members_as_percent_of_their_mean_size": 17.8}}}, {"quantity": "the mean static electronic polarisability, in Å³", "methods_and_checks": ["ωB97M-V without its VV10 term, in PySCF, with all electrons in x2c-TZVPPall and diffuse functions. The polarisability is the electronic part alone, from the dipole in small static fields. The check that follows covers only the members that are marked as within it. On 16 measured polarisabilities (of hydrides, halides, three metallocenes and OsO4), ωB97M-V is off by a mean of 0.31 Å³ (3.6%), which passes the limit of 6% that was set beforehand, as do its trends."], "members": [{"member": "HfCl3", "ωB97M-V": 12.6}, {"member": "HfCl2(NEt2)", "ωB97M-V": 19.7}, {"member": "Hf(NEt2)3", "ωB97M-V": 34.7}]}]}